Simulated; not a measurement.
{"formula": "PtZn", "space_group": "P4/mmm", "property": "electron–phonon coupling and superconductivity", "method": {"name": "Harmonic phonons and their coupling to the electrons by linear response in r²SCAN, without spin–orbit coupling, and then the isotropic Eliashberg equations, with an assumed μ* of 0.13, the conventional value (arXiv:cond-mat/9604124), which we take at the phonons' root mean square energy", "program": "dft", "known_error": "In our tests on 39 superconductors it gave 0.3 to 5.5 times the measured transition temperature, and typically 1.3 times, on 20 its λ was typically 1.5 times the value inferred from experiment, and a few metals that hardly superconduct, or don't, got transitions of up to 12 K."}, "notes": ["The mesh of phonons stands for a supercell 12 Å wide. The electrons' smearing of 0.4 eV, with which the phonons were calculated, can hide a weak charge-density wave. For the sums over the Fermi surface, the phonons and their coupling were interpolated onto a much denser mesh.", "Spin–orbit coupling is left out, which may matter with Pt.", "A transition temperature of zero means that none was found down to 0.1 K."], "caution": "Some of these results are doubtful; see the notes after them.", "values": {"electron_phonon_coupling_lambda": 0.16, "lambda_by_the_element_that_moves": {"Pt": 0.1, "Zn": 0.05}, "three_lowest_branches_share_of_lambda_percent": 75, "most_strongly_coupled_share_of_the_zone_that_gives_half_of_lambda_percent": 35, "superconducting_temperature_K": 0.0, "superconducting_temperature_at_other_mu_star_K": {"0.10": 0, "0.16": 0}, "superconducting_temperature_anisotropic_K": 0.0, "sommerfeld_coefficient_with_phonon_enhancement_mJ_per_K2_per_mol_of_formula_units": 1.1, "states_of_both_spins_at_fermi_level_per_eV_per_atom": 0.21, "plasma_energy_eV": 7.6, "root_mean_square_fermi_speed_1e6_m_per_s": 1.23, "coupling_weighted_logarithmic_mean_phonon_energy_meV": 12, "coupling_weighted_root_mean_square_phonon_energy_meV": 15, "lambda_times_mean_square_phonon_energy_meV2": 34, "phonon_energy_below_which_half_of_lambda_lies_meV": 11, "highest_phonon_energy_meV": 27}, "structure": {"cell": {"a": 2.855, "c": 3.471}, "sites": [["Pt", "1a", 0, 0, 0], ["Zn", "1d", 0.5, 0.5, 0.5]], "relaxed_in": "r²SCAN", "starting_structure": "a measured one from the Crystallography Open Database"}, "ground_state": {"method": "r²SCAN", "program": "dft", "energy_above_hull_meV_per_atom": 0, "magnetic_order": "none"}, "notes_on_the_results": {"notes": ["With an eighth of the points on the mesh for the Fermi surface, λ comes out within 1%. The full mesh's density of states is within 3% of the converged one. The phonons' own mesh wasn't refined. At q = (0, 0, 0.5), q = (0.5, 0, 0), q = (0.5, 0, 0.5) and q = (0.5, 0.5, 0) in the reciprocal axes of the cell that is given, where a distortion would double the primitive cell, the phonons are merely interpolated, so an instability there could be missed.", "The remaining notes are on the crystal's structure and ground state.", "Learned potentials relaxed some other structures of this formula and put them higher, and DFT didn't calculate them, so one may still be lower."]}, "run_times": {"this_property": ["r²SCAN single point (2 atoms, 288 k-points): 4 s on 4 vCPUs (AMD EPYC).", "r²SCAN relaxation, 2 runs (2 atoms): 9 s (3,136 k-points, 4 steps) and 18 s (7,436 k-points, 5 steps) on 4 vCPUs (AMD EPYC).", "r²SCAN DFPT electron–phonon coupling with its ground state, Boltzmann resistivity and Eliashberg equations (2 atoms, 1,458 k-points, 54-point q-mesh, 27,648-point fine k- and q-mesh): 12 min on 16 vCPUs (AMD EPYC).", "Together these used 3.3 vCPU-hours."]}}